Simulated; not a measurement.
{"series": "Interstitial K at the dislocations of Si", "what_changes": "the dislocation", "about": "These values are gathered from the members' own records, and the series may have further members that aren't given here. A pair of members is compared in the methods that have both. The methods disagree on it if two put it in opposite orders, each by more than any stated margin, and it's otherwise too close to tell if one is within that margin. Signs are counted likewise. A percentage is null where the mean size is within the margin. Agreement between methods doesn't show that they're right.", "quantities": [{"quantity": "the binding energy at the best place found, with the Fermi level at mid-gap unless a note says otherwise, in eV (positive for attraction)", "methods_and_checks": ["Plane-wave PAW DFT, on periodic arrays of dislocations 1 to 4 nm apart. r²SCAN relaxed the structures, and the other methods are single points. This kind of calculation missed its small check against measurements. In Si, r²SCAN binds neutral O 44% and neutral B 90% more strongly than measured, and neutral Au 53% more weakly, though measurements average over sites. A weaker check of sites, mostly against images of nitride alloys, passed with 9 of 10: in eight cases in GaN, AlN and diamond (four from one experiment) r²SCAN puts the solute on the observed side of the core, as its size alone would, and in GaN it picks the dislocation that gathers more Al, but not the one that gathers more Mg. Binding energies in other hosts, and the charge levels, are unchecked."], "members": [{"member": "30° Shockley partial", "note": "Its charge is +1 at the core and +1 in the perfect crystal.", "r²SCAN": 3.84, "HSE06": 3.73, "dielectric-dependent r²SCAN hybrid": 3.86}, {"member": "90° Shockley partial (double period)", "note": "Its charge is +1 at the core and +1 in the perfect crystal.", "r²SCAN": 2.87, "HSE06": 2.78, "dielectric-dependent r²SCAN hybrid": 2.88}, {"member": "90° Shockley partial (single period)", "note": "Its charge is +1 at the core and +1 in the perfect crystal. Its record lists doubts.", "r²SCAN": 2.91, "HSE06": 2.83, "dielectric-dependent r²SCAN hybrid": 2.93}, {"member": "Frank partial of interstitial type", "note": "Its charge is +1 at the core and +1 in the perfect crystal.", "r²SCAN": 4.33, "HSE06": 4.23, "dielectric-dependent r²SCAN hybrid": 4.36}, {"member": "Frank partial of vacancy type", "note": "Its charge is +1 at the core and +1 in the perfect crystal.", "r²SCAN": 4.31, "HSE06": 4.19, "dielectric-dependent r²SCAN hybrid": 4.34}, {"member": "perfect 60° dislocation (glide set)", "note": "Its charge is +1 at the core and +1 in the perfect crystal. In r²SCAN the clean cell would itself take up charge at that Fermi level, so the neutral line isn't the true reference there.", "r²SCAN": 4.51, "HSE06": 4.37, "dielectric-dependent r²SCAN hybrid": 4.52}, {"member": "Lomer edge dislocation", "note": "Its charge is +1 at the core and +1 in the perfect crystal. Its record lists doubts.", "r²SCAN": 3.63, "HSE06": 3.51, "dielectric-dependent r²SCAN hybrid": 3.64}, {"member": "perfect screw dislocation (glide set)", "note": "Its charge is +1 at the core and +1 in the perfect crystal. Its record lists other doubts.", "r²SCAN": 4.93, "HSE06": 5.01, "dielectric-dependent r²SCAN hybrid": 5.02}], "agreement": {"margin": 0.03, "all methods": {"on_each_member's_sign": {"agree": 8, "disagree": 0}, "on_each_pair's_order": {"agree": 27, "disagree": 0, "too_close_to_tell": 1}}, "HSE06 against r²SCAN": {"on_each_member's_sign": {"agree": 8, "disagree": 0}, "on_each_pair's_order": {"agree": 27, "disagree": 0, "too_close_to_tell": 1}, "mean_difference": -0.085, "mean_absolute_difference_as_percent_of_the_mean_size": 2.7, "mean_absolute_difference_in_changes_between_members_as_percent_of_their_mean_size": 7.4}, "dielectric-dependent r²SCAN hybrid against r²SCAN": {"on_each_member's_sign": {"agree": 8, "disagree": 0}, "on_each_pair's_order": {"agree": 27, "disagree": 0, "too_close_to_tell": 1}, "mean_difference": 0.0275, "mean_absolute_difference_as_percent_of_the_mean_size": 0.7, "mean_absolute_difference_in_changes_between_members_as_percent_of_their_mean_size": 2.9}}}]}